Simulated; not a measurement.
{"material": "amorphous Hf₀.₈Be₀.₂O₁.₈ on 4H-SiC", "family": "amorphous insulators on GaN and silicon carbide", "design": {"channel": "4H-SiC", "host": "Hf", "guest": "Be", "share": 0.2, "nitrogen": 0}, "what": "one periodic stack of amorphous Hf₀.₈Be₀.₂O₁.₈ and 4H-SiC(0001), with two interfaces", "formula": "Be7Hf28C120H24O75Si120", "method": "Quenched from the melt with the learned potential PET-MAD, and partly relaxed in r²SCAN with the channel's inner planes held. The barriers use this stack's line-up, HSE06 edges for the channel, and dielectric-dependent PBE0 edges for the vibrating glass. The channel is two mirrored halves, whose backs are capped with hydrogen and face each other across a gap.", "check_against_measurements": {"summary": "Barriers for holes were compared with 18 photoemission values from three groups, mostly of simple oxides on GaN. A change of insulator within one group's values was 0.63 eV off, against 1.03 eV for predicting no change, but among the metal oxides alone it was hardly better than predicting no change. Barriers for electrons failed the same check (1.6 eV off, no better than no change), and oxynitrides, the interface's own dipole and the other properties are unchecked.", "properties": {"barrier for holes": {"bar": "missed, with an error in a change of 0.63 eV, where 0.5 was allowed and predicting no change gives 1.03", "least_change_taken_as_resolved": "0.65 eV"}}, "failed": {"barrier for electrons": "an error in a change of 1.63 eV, against a bar of 0.50 and 1.60 for predicting no change"}}, "caveats": ["The hybrid's gaps of these glasses can miss those of real films by about 2 eV either way. Silica's is 9.9 eV against a measured 8.9 (Afanas'ev and Stesmans, 2000), and MgO's barriers on GaN are 2.3 eV for holes and 0.1 for electrons, against a measured 1.2 and 2.8 (Supardan and colleagues, 2019)."], "caution": "Some of these results are doubtful; see the notes after them.", "against_photoemission": "This very pair wasn't compared. In the check's HfO₂ on 4H-SiC, the insulator's conduction edge over the channel's valence edge is 0.23 eV above one group's measured value, and the barrier for holes is 0.57 eV above one group's measured value. This design may miss by another amount.", "quench_ps": 13.8, "barriers_ev": {"electrons": 0.945, "holes": 2.181}, "r2scan_gap_at_one_k_point_ev": 2.888, "largest_force_left_ev_angstrom": 0.076, "structure_from_learned_potential": {"lattice_angstrom": [[9.228, 5.328, 0.0], [-9.228, 5.328, 0.0], [0.0, 0.0, 43.354]], "sites_fractional": [["Si", 0.0026, 0.4974, 0.6349], ["Si", 0.1672, 0.8356, 0.6318], ["Si", 0.0028, 0.0009, 0.6337], ["Si", 0.1641, 0.3315, 0.6338], ["Si", 0.3325, 0.6679, 0.6319], ["Si", 0.3305, 0.168, 0.629], ["Si", 0.5004, 0.5019, 0.6333], ["Si", 0.6738, 0.8334, 0.6319], ["Si", 0.5001, 0.9996, 0.6292], ["Si", 0.6594, 0.3266, 0.6334], ["Si", 0.8351, 0.6666, 0.6323], ["Si", 0.8302, 0.1655, 0.633], ["C", 0.1654, 0.6664, 0.6183], ["C", 0.3331, 0.0009, 0.6164], ["C", 0.1632, 0.1671, 0.617], ["C", 0.3314, 0.4995, 0.6189], ["C", 0.5026, 0.8314, 0.6176], ["C", 0.4999, 0.3358, 0.6175], ["C", 0.6674, 0.6651, 0.6175], ["C", 0.8363, 0.0014, 0.6185], ["C", 0.6664, 0.1668, 0.6169], ["C", 0.8325, 0.4956, 0.6203], ["C", 0.0007, 0.8346, 0.6178], ["C", 0.9989, 0.3318, 0.6187], ["Si", 0.1659, 0.6661, 0.5744], ["Si", 0.3329, 1.0, 0.5734], ["Si", 0.1651, 0.1667, 0.5739], ["Si", 0.3327, 0.4996, 0.5746], ["Si", 0.5006, 0.8325, 0.5739], ["Si", 0.5006, 0.3345, 0.574], ["Si", 0.6666, 0.6662, 0.5741], ["Si", 0.8342, 0.0004, 0.5745], ["Si", 0.6671, 0.1673, 0.5738], ["Si", 0.8332, 0.4988, 0.5752], ["Si", 0.0001, 0.8339, 0.5743], ["Si", 0.9999, 0.3331, 0.5748], ["C", 0.1667, 0.5, 0.5596], ["C", 0.3333, 0.8333, 0.5596], ["C", 0.1667, 1.0, 0.5596], ["C", 0.3333, 0.3333, 0.5596], ["C", 0.5, 0.6667, 0.5596], ["C", 0.5, 0.1667, 0.5596], ["C", 0.6667, 0.5, 0.5596], ["C", 0.8333, 0.8333, 0.5596], ["C", 0.6667, 1.0, 0.5596], ["C", 0.8333, 0.3333, 0.5596], ["C", 0.0, 0.6667, 0.5596], ["C", 0.0, 0.1667, 0.5596], ["Si", 0.1667, 0.5, 0.516], ["Si", 0.3333, 0.8333, 0.516], ["Si", 0.1667, 1.0, 0.516], ["Si", 0.3333, 0.3333, 0.516], ["Si", 0.5, 0.6667, 0.516], ["Si", 0.5, 0.1667, 0.516], ["Si", 0.6667, 0.5, 0.516], ["Si", 0.8333, 0.8333, 0.516], ["Si", 0.6667, 1.0, 0.516], ["Si", 0.8333, 0.3333, 0.516], ["Si", 0.0, 0.6667, 0.516], ["Si", 0.0, 0.1667, 0.516], ["C", 0.1667, 0.6667, 0.5014], ["C", 0.3333, 0.0, 0.5014], ["C", 0.1667, 0.1667, 0.5014], ["C", 0.3333, 0.5, 0.5014], ["C", 0.5, 0.8333, 0.5014], ["C", 0.5, 0.3333, 0.5014], ["C", 0.6667, 0.6667, 0.5014], ["C", 0.8333, 0.0, 0.5014], ["C", 0.6667, 0.1667, 0.5014], ["C", 0.8333, 0.5, 0.5014], ["C", 0.0, 0.8333, 0.5014], ["C", 0.0, 0.3333, 0.5014], ["Si", 0.1667, 0.6667, 0.4579], ["Si", 0.3333, 0.0, 0.4579], ["Si", 0.1667, 0.1667, 0.4579], ["Si", 0.3333, 0.5, 0.4579], ["Si", 0.5, 0.8333, 0.4579], ["Si", 0.5, 0.3333, 0.4579], ["Si", 0.6667, 0.6667, 0.4579], ["Si", 0.8333, 0.0, 0.4579], ["Si", 0.6667, 0.1667, 0.4579], ["Si", 0.8333, 0.5, 0.4579], ["Si", 0.0, 0.8333, 0.4579], ["Si", 0.0, 0.3333, 0.4579], ["C", 1.0, 0.5, 0.4435], ["C", 0.1667, 0.8333, 0.4435], ["C", 0.0, 0.0, 0.4435], ["C", 0.1667, 0.3333, 0.4435], ["C", 0.3333, 0.6667, 0.4435], ["C", 0.3333, 0.1667, 0.4435], ["C", 0.5, 0.5, 0.4435], ["C", 0.6667, 0.8333, 0.4435], ["C", 0.5, 1.0, 0.4435], ["C", 0.6667, 0.3333, 0.4435], ["C", 0.8333, 0.6667, 0.4435], ["C", 0.8333, 0.1667, 0.4435], ["Si", 1.0, 0.5, 0.3998], ["Si", 0.1667, 0.8333, 0.3998], ["Si", 0.0, 0.0, 0.3998], ["Si", 0.1667, 0.3333, 0.3998], ["Si", 0.3333, 0.6667, 0.3998], ["Si", 0.3333, 0.1667, 0.3998], ["Si", 0.5, 0.5, 0.3998], ["Si", 0.6667, 0.8333, 0.3998], ["Si", 0.5, 1.0, 0.3998], ["Si", 0.6667, 0.3333, 0.3998], ["Si", 0.8333, 0.6667, 0.3998], ["Si", 0.8333, 0.1667, 0.3998], ["C", 0.1667, 0.6667, 0.3853], ["C", 0.3333, 0.0, 0.3853], ["C", 0.1667, 0.1667, 0.3853], ["C", 0.3333, 0.5, 0.3853], ["C", 0.5, 0.8333, 0.3853], ["C", 0.5, 0.3333, 0.3853], ["C", 0.6667, 0.6667, 0.3853], ["C", 0.8333, 0.0, 0.3853], ["C", 0.6667, 0.1667, 0.3853], ["C", 0.8333, 0.5, 0.3853], ["C", 0.0, 0.8333, 0.3853], ["C", 0.0, 0.3333, 0.3853], ["H", 0.1667, 0.6667, 0.3606], ["H", 0.3333, 0.0, 0.3606], ["H", 0.1667, 0.1667, 0.3606], ["H", 0.3333, 0.5, 0.3606], ["H", 0.5, 0.8333, 0.3606], ["H", 0.5, 0.3333, 0.3606], ["H", 0.6667, 0.6667, 0.3606], ["H", 0.8333, 0.0, 0.3606], ["H", 0.6667, 0.1667, 0.3606], ["H", 0.8333, 0.5, 0.3606], ["H", 0.0, 0.8333, 0.3606], ["H", 0.0, 0.3333, 0.3606], ["Si", 0.9982, 0.5062, 0.0007], ["Si", 0.1703, 0.8391, 0.999], ["Si", 0.9968, 0.0037, 0.9994], ["Si", 0.169, 0.3397, 0.9996], ["Si", 0.3317, 0.6685, 0.0005], ["Si", 0.3407, 0.1751, 0.9981], ["Si", 0.4969, 0.5057, 0.0012], ["Si", 0.6686, 0.8378, 0.0009], ["Si", 0.5022, 0.0006, 0.9994], ["Si", 0.6662, 0.3448, 0.0008], ["Si", 0.8348, 0.6724, 0.0001], ["Si", 0.8351, 0.1748, 0.9987], ["C", 0.1673, 0.6717, 0.0144], ["C", 0.3374, 0.0063, 0.0131], ["C", 0.1689, 0.1704, 0.0124], ["C", 0.3315, 0.5039, 0.0153], ["C", 0.5001, 0.8347, 0.0147], ["C", 0.4995, 0.3398, 0.0153], ["C", 0.6667, 0.6707, 0.0145], ["C", 0.8326, 0.0066, 0.0146], ["C", 0.667, 0.1727, 0.0128], ["C", 0.8331, 0.506, 0.0156], ["C", 0.003, 0.8393, 0.0137], ["C", 0.0014, 0.3378, 0.0141], ["Si", 0.1667, 0.6676, 0.058], ["Si", 0.3341, 0.0014, 0.0574], ["Si", 0.1673, 0.1672, 0.0572], ["Si", 0.3327, 0.5005, 0.0585], ["Si", 0.4999, 0.8334, 0.0582], ["Si", 0.4997, 0.3341, 0.0583], ["Si", 0.6667, 0.6672, 0.0582], ["Si", 0.8332, 0.0015, 0.058], ["Si", 0.6668, 0.1676, 0.0575], ["Si", 0.8332, 0.5011, 0.0585], ["Si", 0.0008, 0.8344, 0.0576], ["Si", 0.0002, 0.3337, 0.0578], ["C", 0.1667, 0.5, 0.0725], ["C", 0.3333, 0.8333, 0.0725], ["C", 0.1667, 1.0, 0.0725], ["C", 0.3333, 0.3333, 0.0725], ["C", 0.5, 0.6667, 0.0725], ["C", 0.5, 0.1667, 0.0725], ["C", 0.6667, 0.5, 0.0725], ["C", 0.8333, 0.8333, 0.0725], ["C", 0.6667, 1.0, 0.0725], ["C", 0.8333, 0.3333, 0.0725], ["C", 0.0, 0.6667, 0.0725], ["C", 0.0, 0.1667, 0.0725], ["Si", 0.1667, 0.5, 0.1162], ["Si", 0.3333, 0.8333, 0.1162], ["Si", 0.1667, 1.0, 0.1162], ["Si", 0.3333, 0.3333, 0.1162], ["Si", 0.5, 0.6667, 0.1162], ["Si", 0.5, 0.1667, 0.1162], ["Si", 0.6667, 0.5, 0.1162], ["Si", 0.8333, 0.8333, 0.1162], ["Si", 0.6667, 1.0, 0.1162], ["Si", 0.8333, 0.3333, 0.1162], ["Si", 0.0, 0.6667, 0.1162], ["Si", 0.0, 0.1667, 0.1162], ["C", 0.1667, 0.6667, 0.1307], ["C", 0.3333, 0.0, 0.1307], ["C", 0.1667, 0.1667, 0.1307], ["C", 0.3333, 0.5, 0.1307], ["C", 0.5, 0.8333, 0.1307], ["C", 0.5, 0.3333, 0.1307], ["C", 0.6667, 0.6667, 0.1307], ["C", 0.8333, 0.0, 0.1307], ["C", 0.6667, 0.1667, 0.1307], ["C", 0.8333, 0.5, 0.1307], ["C", 0.0, 0.8333, 0.1307], ["C", 0.0, 0.3333, 0.1307], ["Si", 0.1667, 0.6667, 0.1742], ["Si", 0.3333, 0.0, 0.1742], ["Si", 0.1667, 0.1667, 0.1742], ["Si", 0.3333, 0.5, 0.1742], ["Si", 0.5, 0.8333, 0.1742], ["Si", 0.5, 0.3333, 0.1742], ["Si", 0.6667, 0.6667, 0.1742], ["Si", 0.8333, 0.0, 0.1742], ["Si", 0.6667, 0.1667, 0.1742], ["Si", 0.8333, 0.5, 0.1742], ["Si", 0.0, 0.8333, 0.1742], ["Si", 0.0, 0.3333, 0.1742], ["C", 1.0, 0.5, 0.1886], ["C", 0.1667, 0.8333, 0.1886], ["C", 0.0, 0.0, 0.1886], ["C", 0.1667, 0.3333, 0.1886], ["C", 0.3333, 0.6667, 0.1886], ["C", 0.3333, 0.1667, 0.1886], ["C", 0.5, 0.5, 0.1886], ["C", 0.6667, 0.8333, 0.1886], ["C", 0.5, 1.0, 0.1886], ["C", 0.6667, 0.3333, 0.1886], ["C", 0.8333, 0.6667, 0.1886], ["C", 0.8333, 0.1667, 0.1886], ["Si", 1.0, 0.5, 0.2323], ["Si", 0.1667, 0.8333, 0.2323], ["Si", 0.0, 0.0, 0.2323], ["Si", 0.1667, 0.3333, 0.2323], ["Si", 0.3333, 0.6667, 0.2323], ["Si", 0.3333, 0.1667, 0.2323], ["Si", 0.5, 0.5, 0.2323], ["Si", 0.6667, 0.8333, 0.2323], ["Si", 0.5, 1.0, 0.2323], ["Si", 0.6667, 0.3333, 0.2323], ["Si", 0.8333, 0.6667, 0.2323], ["Si", 0.8333, 0.1667, 0.2323], ["C", 0.1667, 0.6667, 0.2469], ["C", 0.3333, 0.0, 0.2469], ["C", 0.1667, 0.1667, 0.2469], ["C", 0.3333, 0.5, 0.2469], ["C", 0.5, 0.8333, 0.2469], ["C", 0.5, 0.3333, 0.2469], ["C", 0.6667, 0.6667, 0.2469], ["C", 0.8333, 0.0, 0.2469], ["C", 0.6667, 0.1667, 0.2469], ["C", 0.8333, 0.5, 0.2469], ["C", 0.0, 0.8333, 0.2469], ["C", 0.0, 0.3333, 0.2469], ["H", 0.1667, 0.6667, 0.2715], ["H", 0.3333, 0.0, 0.2715], ["H", 0.1667, 0.1667, 0.2715], ["H", 0.3333, 0.5, 0.2715], ["H", 0.5, 0.8333, 0.2715], ["H", 0.5, 0.3333, 0.2715], ["H", 0.6667, 0.6667, 0.2715], ["H", 0.8333, 0.0, 0.2715], ["H", 0.6667, 0.1667, 0.2715], ["H", 0.8333, 0.5, 0.2715], ["H", 0.0, 0.8333, 0.2715], ["H", 0.0, 0.3333, 0.2715], ["Hf", 0.6551, 0.4412, 0.8808], ["Hf", 0.0452, 0.0384, 0.8763], ["O", 0.6725, 0.7425, 0.7299], ["O", 0.6716, 0.6624, 0.9024], ["O", 0.3775, 0.2027, 0.9604], ["O", 0.6131, 0.9692, 0.7948], ["O", 0.3395, 0.647, 0.8564], ["O", 0.3368, 0.6769, 0.6708], ["O", 0.673, 0.8435, 0.9623], ["O", 0.2069, 0.6892, 0.7228], ["O", 0.6496, 0.2536, 0.9042], ["Hf", 0.0147, 0.1929, 0.9312], ["O", 0.8725, 0.0077, 0.9071], ["Hf", 0.3384, 0.309, 0.828], ["O", 0.9622, 0.0926, 0.8399], ["O", 0.1492, 0.1012, 0.9203], ["Hf", 0.8269, 0.8175, 0.9312], ["O", 0.1015, 0.2531, 0.8883], ["O", 0.0212, 0.5222, 0.8549], ["O", 0.7354, 0.2951, 0.7276], ["O", 0.181, 0.353, 0.9612], ["O", 0.2763, 0.1591, 0.865], ["Hf", 0.1589, 0.4649, 0.8789], ["O", 0.8157, 0.6076, 0.8481], ["O", 0.3553, 0.5387, 0.725], ["O", 0.652, 0.5277, 0.785], ["O", 0.6735, 0.326, 0.8448], ["Be", 0.3307, 0.5069, 0.9472], ["O", 0.5674, 0.4291, 0.7315], ["O", 0.3302, 0.6566, 0.962], ["Be", 0.1685, 0.1696, 0.6837], ["O", 0.5064, 0.9732, 0.9617], ["O", 0.4417, 0.0819, 0.7166], ["O", 0.9271, 0.5886, 0.7893], ["O", 0.6601, 0.3675, 0.963], ["O", 0.8091, 0.1595, 0.6704], ["O", 0.1355, 0.0948, 0.7996], ["O", 0.2616, 0.6579, 0.7905], ["O", 0.5177, 0.8383, 0.9143], ["Hf", 0.4609, 0.2666, 0.7011], ["Be", 0.0277, 0.255, 0.8284], ["O", 0.8445, 0.6814, 0.6692], ["O", 0.8899, 0.6677, 0.7306], ["Hf", 0.1156, 0.1497, 0.7539], ["O", 0.1828, 0.8473, 0.6692], ["Be", 0.9552, 0.0219, 0.808], ["O", 0.4907, 0.3698, 0.9127], ["O", 0.6888, 0.8273, 0.6701], ["O", 0.7263, 0.2954, 0.7869], ["O", 0.062, 0.291, 0.7359], ["Hf", 0.771, 0.4804, 0.7514], ["Hf", 0.8298, 0.3747, 0.9333], ["O", 0.1697, 0.6888, 0.9006], ["Hf", 0.658, 0.1125, 0.702], ["Hf", 0.4348, 0.7672, 0.8175], ["O", 0.1882, 0.3659, 0.838], ["Hf", 0.6974, 0.668, 0.8207], ["O", 0.9799, 0.8374, 0.9014], ["O", 0.8458, 0.5327, 0.9042], ["O", 0.7562, 0.069, 0.7367], ["O", 0.3239, 0.3558, 0.7817], ["Hf", 0.1207, 0.6755, 0.7654], ["O", 0.9698, 0.0029, 0.9624], ["O", 0.0252, 0.4905, 0.6723], ["Be", 0.5143, 0.3748, 0.9499], ["O", 0.5472, 0.7001, 0.7863], ["Hf", 0.5078, 0.6852, 0.8864], ["O", 0.917, 0.0997, 0.7803], ["Hf", 0.0105, 0.6954, 0.8767], ["O", 0.4137, 0.1705, 0.8118], ["O", 0.0191, 0.0105, 0.6723], ["O", 0.1924, 0.8434, 0.9615], ["O", 0.4973, 0.9945, 0.6666], ["O", 0.9905, 0.3669, 0.9126], ["Hf", 0.4769, 0.5177, 0.7594], ["O", 0.0841, 0.8766, 0.8478], ["O", 0.1795, 0.8807, 0.7722], ["O", 0.9783, 0.505, 0.964], ["O", 0.6095, 0.7672, 0.8448], ["O", 0.6036, 0.0584, 0.8596], ["Hf", 0.5759, 0.1197, 0.8199], ["O", 0.4748, 0.4936, 0.9632], ["Hf", 0.8668, 0.8089, 0.7045], ["Hf", 0.3338, 0.8728, 0.6991], ["O", 0.9539, 0.3217, 0.8087], ["O", 0.962, 0.966, 0.7364], ["O", 0.8368, 0.8539, 0.8], ["O", 0.8427, 0.1921, 0.9601], ["O", 0.1607, 0.3188, 0.6724], ["Hf", 0.2255, 0.9718, 0.8128], ["O", 0.5151, 0.8716, 0.7143], ["O", 0.4999, 0.5106, 0.6714], ["O", 0.5151, 0.4747, 0.8479], ["O", 0.833, 0.6872, 0.963], ["O", 0.2506, 0.1992, 0.718], ["Hf", 0.3453, 0.1586, 0.9118], ["O", 0.3294, 0.5286, 0.9103], ["O", 0.6227, 0.2946, 0.6709], ["O", 0.3132, 0.1753, 0.6664], ["Be", 0.5892, 0.9046, 0.9456], ["Hf", 0.8639, 0.4413, 0.8225], ["Hf", 0.8758, 0.2576, 0.7618], ["O", 0.3977, 0.0047, 0.9053], ["Hf", 0.3141, 0.8147, 0.9311], ["O", 0.3769, 0.9189, 0.8235], ["Hf", 0.1352, 0.4728, 0.7076], ["Hf", 0.5118, 0.6922, 0.6964], ["O", 0.9882, 0.4702, 0.7445], ["Hf", 0.7277, 0.906, 0.7662], ["Be", 0.5646, 0.0972, 0.8898]]}, "structure_after_r2scan": {"lattice_angstrom": [[9.228, 5.328, 0.0], [-9.228, 5.328, 0.0], [0.0, 0.0, 43.354]], "sites_fractional": [["Si", 0.0026, 0.495, 0.6348], ["Si", 0.1666, 0.833, 0.6319], ["Si", 0.0025, 0.9986, 0.6336], ["Si", 0.1643, 0.3292, 0.6335], ["Si", 0.3327, 0.6658, 0.6316], ["Si", 0.3309, 0.1662, 0.6288], ["Si", 0.5007, 0.5001, 0.6326], ["Si", 0.6723, 0.8314, 0.6316], ["Si", 0.4996, 0.9967, 0.6294], ["Si", 0.659, 0.3245, 0.6331], ["Si", 0.8345, 0.6647, 0.6321], ["Si", 0.8295, 0.1628, 0.633], ["C", 0.1654, 0.6645, 0.6184], ["C", 0.3329, 0.9989, 0.6166], ["C", 0.1636, 0.1652, 0.6169], ["C", 0.3312, 0.4976, 0.6187], ["C", 0.5019, 0.8296, 0.6173], ["C", 0.4998, 0.3339, 0.6173], ["C", 0.6676, 0.6638, 0.6172], ["C", 0.8359, 0.9996, 0.6185], ["C", 0.6658, 0.1644, 0.617], ["C", 0.8325, 0.494, 0.6204], ["C", 0.0005, 0.8324, 0.6178], ["C", 0.9985, 0.3293, 0.6188], ["Si", 0.1659, 0.6658, 0.5744], ["Si", 0.3329, 0.9996, 0.5735], ["Si", 0.1651, 0.1664, 0.5738], ["Si", 0.3326, 0.4992, 0.5745], ["Si", 0.5005, 0.8322, 0.5738], ["Si", 0.5006, 0.3342, 0.5739], ["Si", 0.6667, 0.666, 0.574], ["Si", 0.8342, 0.0001, 0.5745], ["Si", 0.6669, 0.1668, 0.5739], ["Si", 0.8332, 0.4984, 0.5752], ["Si", 0.0001, 0.8336, 0.5743], ["Si", 0.9997, 0.3325, 0.5748], ["C", 0.1667, 0.5, 0.5596], ["C", 0.3333, 0.8333, 0.5596], ["C", 0.1667, 1.0, 0.5596], ["C", 0.3333, 0.3333, 0.5596], ["C", 0.5, 0.6667, 0.5596], ["C", 0.5, 0.1667, 0.5596], ["C", 0.6667, 0.5, 0.5596], ["C", 0.8333, 0.8333, 0.5596], ["C", 0.6667, 1.0, 0.5596], ["C", 0.8333, 0.3333, 0.5596], ["C", 0.0, 0.6667, 0.5596], ["C", 0.0, 0.1667, 0.5596], ["Si", 0.1667, 0.5, 0.516], ["Si", 0.3333, 0.8333, 0.516], ["Si", 0.1667, 1.0, 0.516], ["Si", 0.3333, 0.3333, 0.516], ["Si", 0.5, 0.6667, 0.516], ["Si", 0.5, 0.1667, 0.516], ["Si", 0.6667, 0.5, 0.516], ["Si", 0.8333, 0.8333, 0.516], ["Si", 0.6667, 1.0, 0.516], ["Si", 0.8333, 0.3333, 0.516], ["Si", 0.0, 0.6667, 0.516], ["Si", 0.0, 0.1667, 0.516], ["C", 0.1667, 0.6667, 0.5014], ["C", 0.3333, 0.0, 0.5014], ["C", 0.1667, 0.1667, 0.5014], ["C", 0.3333, 0.5, 0.5014], ["C", 0.5, 0.8333, 0.5014], ["C", 0.5, 0.3333, 0.5014], ["C", 0.6667, 0.6667, 0.5014], ["C", 0.8333, 0.0, 0.5014], ["C", 0.6667, 0.1667, 0.5014], ["C", 0.8333, 0.5, 0.5014], ["C", 0.0, 0.8333, 0.5014], ["C", 0.0, 0.3333, 0.5014], ["Si", 0.1667, 0.6667, 0.4579], ["Si", 0.3333, 0.0, 0.4579], ["Si", 0.1667, 0.1667, 0.4579], ["Si", 0.3333, 0.5, 0.4579], ["Si", 0.5, 0.8333, 0.4579], ["Si", 0.5, 0.3333, 0.4579], ["Si", 0.6667, 0.6667, 0.4579], ["Si", 0.8333, 0.0, 0.4579], ["Si", 0.6667, 0.1667, 0.4579], ["Si", 0.8333, 0.5, 0.4579], ["Si", 0.0, 0.8333, 0.4579], ["Si", 0.0, 0.3333, 0.4579], ["C", 1.0, 0.5, 0.4435], ["C", 0.1667, 0.8333, 0.4435], ["C", 0.0, 0.0, 0.4435], ["C", 0.1667, 0.3333, 0.4435], ["C", 0.3333, 0.6667, 0.4435], ["C", 0.3333, 0.1667, 0.4435], ["C", 0.5, 0.5, 0.4435], ["C", 0.6667, 0.8333, 0.4435], ["C", 0.5, 1.0, 0.4435], ["C", 0.6667, 0.3333, 0.4435], ["C", 0.8333, 0.6667, 0.4435], ["C", 0.8333, 0.1667, 0.4435], ["Si", 1.0, 0.5, 0.3998], ["Si", 0.1667, 0.8333, 0.3998], ["Si", 0.0, 0.0, 0.3998], ["Si", 0.1667, 0.3333, 0.3998], ["Si", 0.3333, 0.6667, 0.3998], ["Si", 0.3333, 0.1667, 0.3998], ["Si", 0.5, 0.5, 0.3998], ["Si", 0.6667, 0.8333, 0.3998], ["Si", 0.5, 1.0, 0.3998], ["Si", 0.6667, 0.3333, 0.3998], ["Si", 0.8333, 0.6667, 0.3998], ["Si", 0.8333, 0.1667, 0.3998], ["C", 0.1667, 0.6667, 0.3853], ["C", 0.3333, 0.0, 0.3853], ["C", 0.1667, 0.1667, 0.3853], ["C", 0.3333, 0.5, 0.3853], ["C", 0.5, 0.8333, 0.3853], ["C", 0.5, 0.3333, 0.3853], ["C", 0.6667, 0.6667, 0.3853], ["C", 0.8333, 0.0, 0.3853], ["C", 0.6667, 0.1667, 0.3853], ["C", 0.8333, 0.5, 0.3853], ["C", 0.0, 0.8333, 0.3853], ["C", 0.0, 0.3333, 0.3853], ["H", 0.1667, 0.6667, 0.3606], ["H", 0.3333, 0.0, 0.3606], ["H", 0.1667, 0.1667, 0.3606], ["H", 0.3333, 0.5, 0.3606], ["H", 0.5, 0.8333, 0.3606], ["H", 0.5, 0.3333, 0.3606], ["H", 0.6667, 0.6667, 0.3606], ["H", 0.8333, 0.0, 0.3606], ["H", 0.6667, 0.1667, 0.3606], ["H", 0.8333, 0.5, 0.3606], ["H", 0.0, 0.8333, 0.3606], ["H", 0.0, 0.3333, 0.3606], ["Si", 0.9971, 0.5023, 0.0004], ["Si", 0.1693, 0.8356, 0.9991], ["Si", 0.9963, 0.0006, 0.9997], ["Si", 0.1682, 0.3362, 0.9997], ["Si", 0.3313, 0.6649, 0.0006], ["Si", 0.3397, 0.1715, 0.9985], ["Si", 0.4968, 0.5022, 0.0011], ["Si", 0.6682, 0.8347, 0.001], ["Si", 0.5012, 0.997, 0.9994], ["Si", 0.6656, 0.341, 0.0007], ["Si", 0.8344, 0.6692, 0.0003], ["Si", 0.8343, 0.1711, 0.9989], ["C", 0.1663, 0.6683, 0.0142], ["C", 0.3365, 0.003, 0.0131], ["C", 0.1683, 0.1675, 0.0126], ["C", 0.3315, 0.5008, 0.0153], ["C", 0.4997, 0.8318, 0.0148], ["C", 0.4992, 0.3367, 0.0153], ["C", 0.6662, 0.6678, 0.0145], ["C", 0.8322, 0.0037, 0.0147], ["C", 0.6662, 0.1696, 0.0127], ["C", 0.8326, 0.503, 0.0155], ["C", 0.0025, 0.8365, 0.0138], ["C", 0.0009, 0.3351, 0.014], ["Si", 0.1664, 0.6668, 0.0579], ["Si", 0.3339, 0.0007, 0.0574], ["Si", 0.1671, 0.1666, 0.0573], ["Si", 0.3327, 0.5, 0.0585], ["Si", 0.4998, 0.8327, 0.0582], ["Si", 0.4997, 0.3338, 0.0584], ["Si", 0.6664, 0.6666, 0.0581], ["Si", 0.833, 0.0009, 0.058], ["Si", 0.6666, 0.167, 0.0574], ["Si", 0.833, 0.5006, 0.0584], ["Si", 0.0008, 0.8339, 0.0576], ["Si", 0.0001, 0.3333, 0.0578], ["C", 0.1667, 0.5, 0.0725], ["C", 0.3333, 0.8333, 0.0725], ["C", 0.1667, 1.0, 0.0725], ["C", 0.3333, 0.3333, 0.0725], ["C", 0.5, 0.6667, 0.0725], ["C", 0.5, 0.1667, 0.0725], ["C", 0.6667, 0.5, 0.0725], ["C", 0.8333, 0.8333, 0.0725], ["C", 0.6667, 1.0, 0.0725], ["C", 0.8333, 0.3333, 0.0725], ["C", 0.0, 0.6667, 0.0725], ["C", 0.0, 0.1667, 0.0725], ["Si", 0.1667, 0.5, 0.1162], ["Si", 0.3333, 0.8333, 0.1162], ["Si", 0.1667, 1.0, 0.1162], ["Si", 0.3333, 0.3333, 0.1162], ["Si", 0.5, 0.6667, 0.1162], ["Si", 0.5, 0.1667, 0.1162], ["Si", 0.6667, 0.5, 0.1162], ["Si", 0.8333, 0.8333, 0.1162], ["Si", 0.6667, 1.0, 0.1162], ["Si", 0.8333, 0.3333, 0.1162], ["Si", 0.0, 0.6667, 0.1162], ["Si", 0.0, 0.1667, 0.1162], ["C", 0.1667, 0.6667, 0.1307], ["C", 0.3333, 0.0, 0.1307], ["C", 0.1667, 0.1667, 0.1307], ["C", 0.3333, 0.5, 0.1307], ["C", 0.5, 0.8333, 0.1307], ["C", 0.5, 0.3333, 0.1307], ["C", 0.6667, 0.6667, 0.1307], ["C", 0.8333, 0.0, 0.1307], ["C", 0.6667, 0.1667, 0.1307], ["C", 0.8333, 0.5, 0.1307], ["C", 0.0, 0.8333, 0.1307], ["C", 0.0, 0.3333, 0.1307], ["Si", 0.1667, 0.6667, 0.1742], ["Si", 0.3333, 0.0, 0.1742], ["Si", 0.1667, 0.1667, 0.1742], ["Si", 0.3333, 0.5, 0.1742], ["Si", 0.5, 0.8333, 0.1742], ["Si", 0.5, 0.3333, 0.1742], ["Si", 0.6667, 0.6667, 0.1742], ["Si", 0.8333, 0.0, 0.1742], ["Si", 0.6667, 0.1667, 0.1742], ["Si", 0.8333, 0.5, 0.1742], ["Si", 0.0, 0.8333, 0.1742], ["Si", 0.0, 0.3333, 0.1742], ["C", 1.0, 0.5, 0.1886], ["C", 0.1667, 0.8333, 0.1886], ["C", 0.0, 0.0, 0.1886], ["C", 0.1667, 0.3333, 0.1886], ["C", 0.3333, 0.6667, 0.1886], ["C", 0.3333, 0.1667, 0.1886], ["C", 0.5, 0.5, 0.1886], ["C", 0.6667, 0.8333, 0.1886], ["C", 0.5, 1.0, 0.1886], ["C", 0.6667, 0.3333, 0.1886], ["C", 0.8333, 0.6667, 0.1886], ["C", 0.8333, 0.1667, 0.1886], ["Si", 1.0, 0.5, 0.2323], ["Si", 0.1667, 0.8333, 0.2323], ["Si", 0.0, 0.0, 0.2323], ["Si", 0.1667, 0.3333, 0.2323], ["Si", 0.3333, 0.6667, 0.2323], ["Si", 0.3333, 0.1667, 0.2323], ["Si", 0.5, 0.5, 0.2323], ["Si", 0.6667, 0.8333, 0.2323], ["Si", 0.5, 1.0, 0.2323], ["Si", 0.6667, 0.3333, 0.2323], ["Si", 0.8333, 0.6667, 0.2323], ["Si", 0.8333, 0.1667, 0.2323], ["C", 0.1667, 0.6667, 0.2469], ["C", 0.3333, 0.0, 0.2469], ["C", 0.1667, 0.1667, 0.2469], ["C", 0.3333, 0.5, 0.2469], ["C", 0.5, 0.8333, 0.2469], ["C", 0.5, 0.3333, 0.2469], ["C", 0.6667, 0.6667, 0.2469], ["C", 0.8333, 0.0, 0.2469], ["C", 0.6667, 0.1667, 0.2469], ["C", 0.8333, 0.5, 0.2469], ["C", 0.0, 0.8333, 0.2469], ["C", 0.0, 0.3333, 0.2469], ["H", 0.1667, 0.6667, 0.2715], ["H", 0.3333, 0.0, 0.2715], ["H", 0.1667, 0.1667, 0.2715], ["H", 0.3333, 0.5, 0.2715], ["H", 0.5, 0.8333, 0.2715], ["H", 0.5, 0.3333, 0.2715], ["H", 0.6667, 0.6667, 0.2715], ["H", 0.8333, 0.0, 0.2715], ["H", 0.6667, 0.1667, 0.2715], ["H", 0.8333, 0.5, 0.2715], ["H", 0.0, 0.8333, 0.2715], ["H", 0.0, 0.3333, 0.2715], ["Hf", 0.6531, 0.4237, 0.8803], ["Hf", 0.0464, 0.0267, 0.8768], ["O", 0.6746, 0.733, 0.7297], ["O", 0.6703, 0.6587, 0.903], ["O", 0.3768, 0.1973, 0.9608], ["O", 0.6144, 0.9539, 0.795], ["O", 0.3375, 0.6336, 0.8562], ["O", 0.339, 0.6739, 0.6706], ["O", 0.6722, 0.8388, 0.9624], ["O", 0.2053, 0.675, 0.7226], ["O", 0.644, 0.2368, 0.9043], ["Hf", 0.0133, 0.1834, 0.9313], ["O", 0.873, 0.9993, 0.9071], ["Hf", 0.3364, 0.292, 0.828], ["O", 0.9652, 0.0786, 0.8397], ["O", 0.1494, 0.092, 0.9205], ["Hf", 0.8252, 0.8096, 0.9315], ["O", 0.0996, 0.2418, 0.8883], ["O", 0.0198, 0.5089, 0.8551], ["O", 0.7296, 0.2764, 0.7278], ["O", 0.1801, 0.3471, 0.9612], ["O", 0.2769, 0.1483, 0.8657], ["Hf", 0.158, 0.4531, 0.8788], ["O", 0.8139, 0.5928, 0.8481], ["O", 0.3559, 0.5274, 0.7249], ["O", 0.6524, 0.5137, 0.7845], ["O", 0.6746, 0.3093, 0.8448], ["Be", 0.3294, 0.4991, 0.9474], ["O", 0.569, 0.4183, 0.731], ["O", 0.33, 0.6509, 0.9622], ["Be", 0.1702, 0.1638, 0.6834], ["O", 0.5035, 0.9669, 0.9618], ["O", 0.44, 0.0692, 0.7166], ["O", 0.9281, 0.5742, 0.7894], ["O", 0.659, 0.3612, 0.9629], ["O", 0.8084, 0.1543, 0.6705], ["O", 0.1372, 0.0797, 0.7998], ["O", 0.2608, 0.6399, 0.79], ["O", 0.5148, 0.8305, 0.9146], ["Hf", 0.4614, 0.2533, 0.7011], ["Be", 0.0286, 0.2402, 0.8284], ["O", 0.8413, 0.6774, 0.6692], ["O", 0.8908, 0.6541, 0.7307], ["Hf", 0.1209, 0.1417, 0.7542], ["O", 0.1809, 0.8413, 0.6695], ["Be", 0.9584, 0.0076, 0.8077], ["O", 0.4923, 0.3621, 0.9126], ["O", 0.682, 0.8248, 0.6697], ["O", 0.7273, 0.282, 0.7868], ["O", 0.063, 0.2801, 0.7363], ["Hf", 0.7702, 0.4648, 0.7512], ["Hf", 0.8277, 0.3624, 0.9337], ["O", 0.1671, 0.6767, 0.9009], ["Hf", 0.6559, 0.0945, 0.7023], ["Hf", 0.433, 0.7503, 0.8172], ["O", 0.1888, 0.3526, 0.8377], ["Hf", 0.6957, 0.6522, 0.8204], ["O", 0.9776, 0.8257, 0.9016], ["O", 0.8407, 0.5188, 0.9043], ["O", 0.7587, 0.0536, 0.7368], ["O", 0.325, 0.3393, 0.7811], ["Hf", 0.1199, 0.6587, 0.7651], ["O", 0.9711, 0.9985, 0.9625], ["O", 0.0261, 0.4859, 0.6722], ["Be", 0.5145, 0.3695, 0.9498], ["O", 0.547, 0.6837, 0.7864], ["Hf", 0.5062, 0.678, 0.8869], ["O", 0.92, 0.0857, 0.7802], ["Hf", 0.0073, 0.6821, 0.8772], ["O", 0.4124, 0.1534, 0.8122], ["O", 0.0219, 0.0091, 0.672], ["O", 0.1893, 0.837, 0.9615], ["O", 0.4952, 0.9861, 0.6669], ["O", 0.9881, 0.3565, 0.9125], ["Hf", 0.4761, 0.5033, 0.7588], ["O", 0.0849, 0.8612, 0.8479], ["O", 0.1817, 0.8639, 0.772], ["O", 0.976, 0.4967, 0.9636], ["O", 0.6062, 0.7495, 0.8447], ["O", 0.5959, 0.0396, 0.86], ["Hf", 0.575, 0.1035, 0.82], ["O", 0.4739, 0.4875, 0.9631], ["Hf", 0.8701, 0.7981, 0.7055], ["Hf", 0.3307, 0.8602, 0.6989], ["O", 0.9526, 0.3053, 0.8089], ["O", 0.9726, 0.9556, 0.7365], ["O", 0.8382, 0.8394, 0.8002], ["O", 0.8404, 0.1847, 0.9602], ["O", 0.1619, 0.3157, 0.6723], ["Hf", 0.2245, 0.9541, 0.8125], ["O", 0.5124, 0.861, 0.7149], ["O", 0.5013, 0.5101, 0.6706], ["O", 0.5152, 0.4568, 0.8471], ["O", 0.8326, 0.6808, 0.9631], ["O", 0.2515, 0.1922, 0.7178], ["Hf", 0.3465, 0.1505, 0.9128], ["O", 0.3287, 0.5189, 0.9105], ["O", 0.6208, 0.2904, 0.6705], ["O", 0.3151, 0.1734, 0.6663], ["Be", 0.5847, 0.8965, 0.946], ["Hf", 0.8642, 0.4268, 0.8224], ["Hf", 0.8762, 0.2428, 0.7617], ["O", 0.3908, 0.9916, 0.9053], ["Hf", 0.309, 0.8039, 0.9317], ["O", 0.3766, 0.902, 0.8225], ["Hf", 0.1345, 0.4604, 0.7068], ["Hf", 0.5123, 0.6835, 0.6961], ["O", 0.9828, 0.4547, 0.744], ["Hf", 0.7287, 0.8924, 0.7667], ["Be", 0.5572, 0.0786, 0.8904]]}, "definitions": "The barrier for holes is the channel's valence edge less the insulator's, and that for electrons is the insulator's conduction edge less the channel's. By our own rule, the glass's valence edge passes over one filled level for every 20 anions, which in oxides usually puts it 0.2 to 0.7 eV under the highest, and with nitrogen can put it further. Its conduction edge passes over up to as many empty levels that are spread over fewer than ten atoms.", "notes_on_the_results": {"known_limit": "Against 12 measured cases on GaN and SiC, ten of this method's conduction edges were within about 0.8 eV, as often high as low. MgO's was about 3 eV too low, and that of an oxide of Al and Ti 1.5 eV too high. So a change in the barrier for electrons between insulators was no better than predicting none. "}, "run_times": ["r²SCAN and HSE06 on the channel's crystal (8 atoms): 8 s on 16 vCPUs (Intel Xeon).", "melt, quench and vibrations of the glass with PET-MAD, 6 runs (98 atoms): 2,570 to 3,251 s each on 4 vCPUs (AMD EPYC).", "r²SCAN relaxation of the glass in the DFT code, 6 runs (98 atoms): 114 to 414 s each on 16 vCPUs (AMD EPYC, Intel Xeon).", "levels of the glass in the DFT code, once with HSE06 and twice with dielectric-dependent PBE0, 6 runs (98 atoms): 385 to 1,327 s each on 16 vCPUs (AMD EPYC, Intel Xeon).", "melt and quench of the insulator on the channel with PET-MAD, 10 runs (278 atoms): 1,221 to 2,126 s each on 16 vCPUs (AMD EPYC).", "r²SCAN relaxation of the stack in the DFT code, 10 runs (374 atoms): 229 to 441 s each on 16 vCPUs (AMD EPYC, Intel Xeon)."]}